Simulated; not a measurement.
{"formula": "Pd6Au2Bi", "space_group": "C2/m", "property": "relaxed structure and formation energy", "method": {"name": "r²SCAN", "program": "dft", "known_error": "On alloys and other crystals with few anions or none in our tests, it missed measured formation enthalpies by 0.05 eV per atom and volumes by 1.5% on average. Its competing phases and elements may have used any of our builds. Put on one zero, their energies agreed within 0.13 meV per atom in nine of ten, but about one magnetic run in fifty ended in another state."}, "notes": ["A learned potential took the relaxation's first steps, and DFT finished it. No distortion of lower symmetry was looked for, except any that an order of spins or orbitals brings, so the crystal may be unstable against one.", "The values with spin–orbit coupling rest on a further run, with no atom moved. All the others leave it out. In our tests on four compounds of Pb, formation energies lay 0.12 eV per atom below measured enthalpies on average without the coupling, and 0.03 below with it.", "The hull is built from a list of measured and predicted phases of these elements, in the same method. Most of those were relaxed by a learned potential and then loosely by DFT, which in a few left the potential's cell as it was.", "In our tests the cohesive energies of 22 transition metals missed by 0.4 eV per atom on average, and a compound carries its elements' errors in proportion.", "Without spin–orbit coupling, which lowers free atoms of Tl, Pb, Bi and Po, the cohesive energy is too high.", "The states at the Fermi level are averaged over about 0.1 eV.", "A label such as Pd1 counts that element's sites, in the structure's order.", "The formation energy is relative to fcc Pd (ferromagnetic in r²SCAN, unlike the real metal; the moments lower that metal by about 10 meV per Pd atom), fcc Au and rhombohedral Bi.", "Our list of phases has no other structure of this formula, so none was compared."], "values": {"formation_energy_eV_per_atom": -0.131, "energy_above_hull_meV_per_atom": 48, "cohesive_energy_eV_per_atom": 3.88, "band_gap_eV": 0.0, "states_at_fermi_level_per_eV_per_atom": 0.47, "unenhanced_sommerfeld_coefficient_mJ_per_K2_per_mol_of_atoms": 1.11, "density_g_per_cm3": 13.8, "volume_Å3_per_atom": 16.59, "magnetic_order": "none", "formation_energy_with_spin_orbit_eV_per_atom": -0.106, "band_gap_with_spin_orbit_eV": 0.0, "states_at_fermi_level_with_spin_orbit_per_eV_per_atom": 0.5, "dimensions_of_bonding": 3, "is_polar": false, "nearest_neighbours_Å": {"Pd–Au": 2.72, "Pd–Pd": 2.73, "Pd–Bi": 2.83}, "neighbours": {"Pd1": "3 Au (1 at 2.76 and 2 at 2.85 Å), 8 Pd at 2.79 to 2.92 Å and 1 Bi at 2.85 Å [cuboctahedron]", "Pd2": "3 Au (1 at 2.72 and 2 at 2.80 Å) and 9 Pd at 2.73 to 2.91 Å [cuboctahedron]", "Pd3": "5 Pd (1 at 2.82, 2 at 2.92 and 2 at 2.99 Å), 3 Bi (2 at 2.83 and 1 at 2.90 Å) and 4 Au (2 at 2.86, 1 at 2.93 and 1 at 2.97 Å) [cuboctahedron]", "Au": "10 Pd at 2.72 to 2.97 Å and 2 Bi at 3.05 Å [cuboctahedron]", "Bi": "8 Pd (4 at 2.83, 2 at 2.85 and 2 at 2.90 Å) and 4 Au at 3.05 Å [cuboctahedron]"}, "lowest_mixture_of_other_formulas": [{"formula": "Pd5Au2Bi", "space_group": "I4/mmm", "share_of_atoms": 0.444, "formation_energy_eV_per_atom": -0.19, "structure_is_from": "Alexandria"}, {"formula": "Pd6AuBi", "space_group": "Fm-3m", "share_of_atoms": 0.444, "formation_energy_eV_per_atom": -0.184, "structure_is_from": "our own calculations"}, {"formula": "PdAu", "space_group": "I4_1/amd", "share_of_atoms": 0.111, "formation_energy_eV_per_atom": -0.111, "structure_is_from": "our own calculations"}], "energy_above_that_mixture_meV_per_atom": 48}, "structure": {"cell": {"a": 8.862, "b": 4.14, "c": 8.489, "beta": 106.48}, "sites": [["Pd", "4i", 0.0104, 0, 0.339], ["Pd", "4i", 0.3392, 0, 0.4462], ["Pd", "4i", 0.3415, 0, 0.1152], ["Au", "4i", 0.3143, 0, 0.7587], ["Bi", "2a", 0, 0, 0]], "relaxed_in": "r²SCAN", "before_relaxation": {"source": "a calculated one from the Alexandria database", "space_group": "C2/m", "cell": {"a": 8.963, "b": 4.175, "c": 8.576, "beta": 106.62}, "sites": [["Pd", "4i", 0.0106, 0, 0.3394], ["Pd", "4i", 0.3394, 0, 0.4465], ["Pd", "4i", 0.3418, 0, 0.1155], ["Au", "4i", 0.3145, 0, 0.7596], ["Bi", "2a", 0, 0, 0]]}}, "notes_on_the_results": {"notes": ["No lower state came from starting with parallel spins."]}, "run_times": {"relaxation_and_ground_state": ["The learned potential PET-MAD, first guess at the structure, which DFT may not use (9 atoms): 16 s on 4 vCPUs (AMD EPYC).", "r²SCAN single point, 2 runs (9 atoms): 10 s (240 k-points, light settings) and 12 s (72 k-points, spin-polarised) on 4 vCPUs (AMD EPYC).", "r²SCAN single point, 3 runs (9 atoms): from 8 s (240 k-points, spin-polarised, light settings) to 11 s (576 k-points) on 16 vCPUs (AMD EPYC), summing to 27 s.", "r²SCAN relaxation (9 atoms, 288 k-points, 5 steps): 16 s on 16 vCPUs (AMD EPYC).", "r²SCAN single point with band energies (9 atoms, 300 k-points, bands at 432 k-points): 21 s on 16 vCPUs (AMD EPYC).", "r²SCAN single point with density of states (9 atoms, 144 k-points, 1,152-point k-mesh for the density of states): 9 s on 16 vCPUs (AMD EPYC).", "r²SCAN+SOC single point with density of states (9 atoms, 144 k-points, 1,152-point k-mesh for the density of states): 47 s on 16 vCPUs (AMD EPYC).", "Together these used 35 vCPU-minutes."]}}